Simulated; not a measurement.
{"formula": "CdSnP2", "space_group": "I-42d", "property": "sound speeds, the Debye temperature, and rough estimates of the thermal conductivity", "method": {"name": "Christoffel's equation for sound, starting from the crystal as relaxed in OFR2", "program": "VASP 6.6.1", "run_in": "OFR2", "by_quantity": ["Debye temperature, longitudinal speed of sound, transverse speed of sound: OFR2, from the elastic constants"], "in_general": "The elastic constants, from strained cells in the ground state's own method, give the speeds and the Debye temperature. Cahill's model gives the conductivity of a glass, and Slack's formula a rough one for the crystal, with no scattering calculated and the anharmonicity guessed from Poisson's ratio. In our test on 51 measured crystals, with r²SCAN's elastic constants, Slack's was typically off by a factor of 2.6, either way. The ground state's own program gives the stresses. Our own scripts fit the elastic constants to them, and apply the published formulas."}, "structure": {"cell": {"a": 5.904, "c": 11.562}, "sites": [["Cd", "4a", 0, 0, 0], ["Sn", "4b", 0, 0, 0.5], ["P", "8d", 0.2557, 0.25, 0.125]], "relaxed_in": "OFR2", "starting_structure": "a calculated one from the Materials Project"}, "values": {"longitudinal_sound_speed_of_a_polycrystal_in_km/s": 4.67, "shear_sound_speed_of_a_polycrystal_in_km/s": 2.47, "Debye_mean_of_the_sound_speeds_in_km/s": 2.74, "highest_sound_speed_in_any_direction_in_km/s": 4.97, "lowest_sound_speed_in_any_direction_in_km/s": 1.96, "acoustic_impedance_of_a_polycrystal_in_MRayl": 22.6, "Debye_temperature_from_the_elastic_constants_in_K": 278, "least_lattice_thermal_conductivity_at_300_K_by_Cahill's_model_in_W/(m_K)": 0.58, "lattice_thermal_conductivity_at_300_K_by_Slack's_formula_in_W/(m_K)": 3.7}, "notes_on_the_results": {"notes": ["Sound, from the elastic constants by VASP's OFR2: in a polycrystal 4.67 km/s lengthwise and 2.47 in shear, from a bulk modulus of 65.9 GPa, a shear modulus of 29.6 GPa and a density of 4.83 g/cm³. Its acoustic impedance is 22.6 MRayl.", "The three waves' speeds in km/s are 4.36, 2.88 and 2.87 along a; 4.31, 2.88 and 2.88 along c. Over all directions they range from 1.96 to 4.97.", "Debye temperature: 278 K, from a mean speed of 2.74 km/s, which is over the single crystal's directions and weights the slowest waves most.", "Cahill's model gives 0.58 W/(m K) at 300 K for the conductivity that its lattice would have as a glass, which is roughly the least that it could have.", "Slack's formula gives 3.7 W/(m K) at 300 K, for 8 atoms in the primitive cell and a Grüneisen parameter of 1.80, which is only guessed from Poisson's ratio, 0.30. No scattering of phonons was calculated."]}, "run_times": {"this_calculation": ["The learned potential PET-OMat, finite-difference Hessian to precondition DFT's relaxation, 4 runs (8 atoms): 11 s each on 4 vCPUs (AMD EPYC), summing to 44 s.", "VASP, OFR2 relaxation in a fixed cell for the elastic constants, 4 runs (8 atoms, 245 k-points, 3 steps): 3.5 to 7.7 min each on 16 vCPUs (AMD EPYC), summing to 21 min.", "Together these used 5.7 vCPU-hours."]}}